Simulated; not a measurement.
{"formula": "CsRbGeTe2Se", "space_group": "C2/m", "property": "relaxed structure and formation energy", "method": {"name": "r²SCAN+rVV10", "program": "dft"}, "notes": ["The values with spin–orbit coupling rest on a further run, with no atom moved. All the others leave it out.", "The hull is built from a list of measured and predicted phases of these elements, in the same method. Most of those were relaxed by a learned potential and then loosely by DFT, which in a few left the potential's cell as it was.", "A label such as Te1 counts that element's sites, in the structure's order.", "Our list of phases has no other structure of this formula, so none was compared.", "The gap in r²SCAN+rVV10 is typically 20 to 30% too narrow, by our tests.", "With spin–orbit coupling a gap in r²SCAN+rVV10 is usually too narrow, so it needn't be nearer the real one than the gap without."], "values": {"formation_energy_eV_per_atom": -0.863, "energy_above_hull_meV_per_atom": 19, "cohesive_energy_eV_per_atom": 3.09, "band_gap_eV": 1.31, "gap_is_direct": false, "least_direct_gap_eV": 1.33, "density_g_per_cm3": 4.29, "volume_Å3_per_atom": 40.31, "magnetic_order": "none", "formation_energy_with_spin_orbit_eV_per_atom": -0.862, "band_gap_with_spin_orbit_eV": 1.19, "least_direct_gap_with_spin_orbit_eV": 1.25, "dimensions_of_bonding": 3, "is_polar": false, "nearest_neighbours_Å": {"Ge–Se": 2.45, "Ge–Te": 2.52, "Rb–Te": 3.58, "Cs–Te": 3.83}, "neighbours": {"Cs": "5 Te (3 at 3.83, 1 at 3.85 and 1 at 3.92 Å) and 2 Se at 3.94 Å", "Rb": "5 Te at 3.58 to 3.78 Å and 2 Se at 3.74 Å", "Ge": "2 Se at 2.45 Å and 2 Te at 2.52 Å [GeSe₂Te₂ tetrahedron, angles 94 to 117°]", "Te1": "1 Ge at 2.52 Å, 3 Rb (1 at 3.69 and 2 at 3.78 Å) and 2 Cs at 3.83 and 3.92 Å", "Te2": "1 Ge at 2.52 Å, 2 Rb at 3.58 and 3.61 Å and 3 Cs (2 at 3.83 and 1 at 3.85 Å)", "Se": "2 Ge at 2.45 Å (86° apart), 2 Rb at 3.74 Å and 2 Cs at 3.94 Å"}, "shortest_distances_of_other_pairs_Å": {"Ge–Ge": 3.33}, "lowest_mixture_of_other_formulas": [{"formula": "Cs2GeTe4", "space_group": "Pnma", "share_of_atoms": 0.389, "formation_energy_eV_per_atom": -0.727, "structure_is_from": "the Materials Project"}, {"formula": "CsRbGeSe3", "space_group": "C2/m", "share_of_atoms": 0.333, "formation_energy_eV_per_atom": -1.05, "structure_is_from": "OQMD"}, {"formula": "Rb3GeTe3", "space_group": "C2/c", "share_of_atoms": 0.259, "formation_energy_eV_per_atom": -0.963, "structure_is_by_analogy": true}, {"formula": "Ge", "share_of_atoms": 0.018}], "energy_above_that_mixture_meV_per_atom": 19}, "structure": {"cell": {"a": 14.941, "b": 7.486, "c": 10.898, "beta": 127.46}, "sites": [["Cs", "4i", 0.2185, 0, 0.8378], ["Rb", "4i", 0.4146, 0, 0.6511], ["Ge", "4i", 0.1152, 0, 0.1834], ["Te", "4i", 0.1035, 0, 0.4046], ["Te", "4i", 0.31, 0, 0.253], ["Se", "4g", 0, 0.2404, 0]], "relaxed_in": "r²SCAN+rVV10", "before_relaxation": {"source": "a calculated one from the Open Quantum Materials Database", "space_group": "C2/m", "cell": {"a": 15.646, "b": 7.664, "c": 11.312, "beta": 127.88}, "sites": [["Cs", "4i", 0.2019, 0, 0.8211], ["Rb", "4i", 0.4109, 0, 0.6294], ["Ge", "4i", 0.1134, 0, 0.1748], ["Te", "4i", 0.1099, 0, 0.3976], ["Te", "4i", 0.2994, 0, 0.2327], ["Se", "4g", 0, 0.2386, 0]]}}, "notes_on_the_results": {"notes": ["DFT reaches this structure both by itself and after a learned potential has taken the relaxation's first steps. No distortion of lower symmetry was looked for, except any that an order of spins or orbitals brings, so the crystal may be unstable against one.", "Through its 2 Te and 2 Se, Ge shares an edge with 1 Ge. That count leaves out Cs and Rb.", "The formation energy is relative to bcc Cs, bcc Rb, diamond Ge, trigonal Te and trigonal Se.", "No moments survive from a start with parallel spins.", "The band gap is indirect, from the zone-boundary point k = (0, 0, 0.5) to the zone-boundary point k = (1, 0, −0.5). The least direct gap lies at the zone-boundary point k = (1, 0, −0.5). Here k is in the reciprocal axes of the conventional cell."], "on_the_method": {"known_error": "On compounds with a large volume per atom in our tests, it missed measured formation enthalpies by 0.06 eV per atom and volumes by 1.7% on average. Its competing phases and elements may have used any of our builds. Put on one zero, their energies agreed within 0.13 meV per atom in nine of ten, but about one magnetic run in fifty ended in another state."}}, "run_times": {"relaxation_and_ground_state": ["The learned potential PET-MAD, first guess at the structure, which DFT may not use (12 atoms): 9 s on 4 vCPUs (AMD EPYC).", "r²SCAN+rVV10 single point, 3 runs (12 atoms): from 17 s (16 k-points) to 36 s (18 k-points, spin-polarised) on 4 vCPUs (Intel Xeon), summing to 77 s.", "r²SCAN+rVV10 relaxation, 3 runs (12 atoms): from 18 s (16 k-points, 6 steps) to 24 s (96 k-points, 2 steps) on 16 vCPUs (Intel Xeon), summing to 64 s.", "r²SCAN+rVV10 single point with band energies, 2 runs (12 atoms, 24 k-points): 6 s (bands at 65 k-points) and 14 s (bands at 33 k-points) on 16 vCPUs.", "r²SCAN+rVV10+SOC single point with band energies, 2 runs (12 atoms, 16 k-points): 19 s (bands at 11 k-points) and 27 s (with a search for the band edges over many further k-points) on 16 vCPUs (Intel Xeon).", "Together these used 40 vCPU-minutes."]}}